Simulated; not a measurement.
{"formula": "Sc6In5Sn", "space_group": "Immm", "property": "electric field gradients and quadrupole couplings", "method": {"name": "r²SCAN", "program": "dft", "known_error": "In our tests on 74 crystals, none a known magnet or with a U, 83 quadrupole couplings lay typically 10% from the measured ones, but small ones can be far off, and in four salts with nearly degenerate d orbitals Fe's Mössbauer splittings were mostly 1.6 to 3 times too large."}, "notes": ["The gradients are for atoms at rest. Vzz is the tensor's principal value of largest size. A coupling is the size of eQVzz/h, for the isotope's tabulated quadrupole moment Q (Stone, IAEA, INDC(NDS)-0833, 2021). A site's number counts its element's sites in the structure's order.", "Spin–orbit coupling is left out, which can move the gradients at and beside In and Sn. In our tests it moved some heavy elements' by next to nothing, and Bi's in Bi₂Se₃ by over half.", "The gradients are those of the magnetic state, whose order, uneven filling of the orbitals or slight distortion can give a site a gradient or an asymmetry that the structure's symmetry forbids. Where it makes a site's atoms differ, the largest is given. An NQR line leaves out the hyperfine field of that order, which would split it.", "The remaining notes are on the crystal's structure and ground state.", "r²SCAN can give a metal moments that are too large, or that the real one lacks, and can choose the wrong order."], "caution": "Some of these results are doubtful; see the notes after them.", "values": {"sites": {"Sc1": {"Vzz_1e21_V_per_m2": 1.19, "asymmetry": 0.56, "isotope": "45Sc", "quadrupole_coupling_size_MHz": 6.35, "highest_NQR_line_MHz": 1.32}, "Sc2": {"Vzz_1e21_V_per_m2": 1.14, "asymmetry": 0.3, "isotope": "45Sc", "quadrupole_coupling_size_MHz": 6.06, "highest_NQR_line_MHz": 1.29}, "In1": {"Vzz_1e21_V_per_m2": -14.5, "asymmetry": 0.0, "Vzz_axis": "along b", "isotope": "115In", "quadrupole_coupling_size_MHz": 270, "highest_NQR_line_MHz": 45.0}, "In2": {"Vzz_1e21_V_per_m2": -12.8, "asymmetry": 0.02, "Vzz_axis": "along b", "isotope": "115In", "quadrupole_coupling_size_MHz": 239, "highest_NQR_line_MHz": 39.9}, "In3": {"Vzz_1e21_V_per_m2": -16.2, "asymmetry": 0.07, "Vzz_axis": "along b", "isotope": "115In", "quadrupole_coupling_size_MHz": 303, "highest_NQR_line_MHz": 50.5}, "Sn": {"Vzz_1e21_V_per_m2": -15.9, "asymmetry": 0.04}}}, "structure": {"cell": {"a": 4.513, "b": 8.752, "c": 13.543}, "sites": [["Sc", "4g", 0, 0.2535, 0], ["Sc", "8l", 0, 0.248, 0.3338], ["In", "2b", 0, 0.5, 0.5], ["In", "4i", 0, 0, 0.1647], ["In", "4j", 0.5, 0, 0.3279], ["Sn", "2c", 0.5, 0.5, 0]], "relaxed_in": "r²SCAN", "starting_structure": "a calculated one from the Alexandria database"}, "ground_state": {"method": "r²SCAN", "program": "dft", "energy_above_hull_meV_per_atom": 18, "magnetic_order": "antiferromagnetic", "kind_of_order_is_decided_in_this_method": false}, "notes_on_the_results": {"notes": ["By Löwdin's projections, In1's p orbital along the axis of Vzz holds 1.05 electrons, and the two across it 0.75 each on average; In2's p orbital along the axis of Vzz holds 1.03 electrons, and the two across it 0.76 each on average; In3's p orbital along the axis of Vzz holds 1.05 electrons, and the two across it 0.74 each on average. These counts move charge from anions to cations, so they compare only between sites with like neighbours, and to about 0.03 electron. In our tests such counts followed large changes of a gradient, but not always those of about 10%.", "At Sc1, Sc2 and Sn, a coarser mesh of k-points may change the gradient by up to a quarter, or by 0.04 × 10²¹ V/m² where it is small.", "The remaining notes are on the crystal's structure and ground state.", "The magnetic order is undecided, since the lowest states are too close to rank with confidence."]}, "run_times": {"this_property": ["r²SCAN single point with electric field gradients, 2 runs (24 atoms, spin-polarised): 39 s (162 k-points) and 84 s (336 k-points) on 16 vCPUs (AMD EPYC).", "r²SCAN single point (24 atoms, 200 k-points, spin-polarised): 80 s on 16 vCPUs (AMD EPYC).", "Together these used 54 vCPU-minutes."]}}